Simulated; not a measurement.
{"formula": "CoBr2", "space_group": "P-3m1", "property": "dielectric response", "method": {"name": "r²SCAN+U+rVV10 (U = 2.3 eV on Co) finite displacements for the vibrations and the Born charges, by forces and Berry phases, and HSE06 perturbation theory for the electronic permittivity, at 0 K, in its magnetic order", "program": "dft", "known_error": "In our tests of this method on magnetic insulators in which HSE06 gave a value, most of them with a U, the electronic permittivity was typically 5% from the measured one (12 crystals, whose mean errors reached 10%), and the static one typically 7% (15, many measured at room temperature, whose mean errors reached 21%), but no tested crystal was made of layers or chains."}, "notes": ["The indices and the reflectance, at normal incidence, hold well below the gap and above the vibrations, and the polarisability is by Clausius and Mossotti's relation. A single permittivity is a mean over directions, and the single index and the reflectance follow from the mean electronic permittivity. The principal indices are listed lowest first, and the birefringence is their spread.", "Tensors have x along a and y in the plane of a and b, and a Born tensor is that of the atom at its site's listed position, with a row for each direction of the field.", "The listed frequencies are harmonic, at Γ and transverse, with each degenerate set given once. Stability away from Γ wasn't calculated.", "The remaining notes are on the crystal's structure and ground state.", "In our tests on five chlorides and bromides, the gap in r²SCAN with a U was up to 1.5 eV too narrow.", "r²SCAN+U+rVV10 can choose the wrong magnetic order, or give one to a crystal that really has none."], "caution": "Some of these results are doubtful; see the notes after them.", "structure": {"cell": {"a": 3.745, "c": 6.101}, "sites": [["Co", "1a", 0, 0, 0], ["Br", "2d", "1/3", "2/3", 0.2356]], "relaxed_in": "r²SCAN+U+rVV10 (U = 2.3 eV on Co)", "starting_structure": "a calculated one from the Materials Project"}, "values": {"static_permittivity": 6.22, "electronic_permittivity": 4.05, "ionic_permittivity": 2.17, "refractive_index": 2.01, "principal_refractive_indices": [1.871, 2.078, 2.078], "birefringence": 0.208, "reflectance_below_the_gap": 0.113, "electronic_polarisability_Å3_per_formula_unit": 8.91, "static_permittivity_tensor": [[7.25, 0, 0], [0, 7.25, 0], [0, 0, 4.15]], "electronic_permittivity_tensor": [[4.32, 0, 0], [0, 4.32, 0], [0, 0, 3.5]], "born_charges_e": [{"site": "Co", "mean": 2.03, "tensor": [[2.38, 0, 0], [0, 2.38, 0], [0, 0, 1.32]]}, {"site": "Br", "mean": -1.01, "tensor": [[-1.19, 0, 0], [0, -1.19, 0], [0, 0, -0.66]]}], "infrared_active_frequencies_cm-1": [173, 203], "permittivity_that_each_adds": [1.95, 0.22], "other_optical_frequencies_cm-1": [100, 162], "highest_polar_longitudinal_frequency_cm-1": 224}, "ground_state": {"method": "r²SCAN+U+rVV10", "program": "dft", "energy_above_hull_meV_per_atom": 0, "magnetic_order": "antiferromagnetic"}, "notes_on_the_results": {"notes": ["Those differ slightly, which adds to the error of any difference between the runs, and can by itself fail a check.", "Perturbation theory here doesn't take r²SCAN with spin, so the electronic permittivity is HSE06's, on the same structure. The field's k-mesh was a little too coarse. So HSE06's response is corrected by half of the change that PBEsol+U shows from that mesh to a converged one, since HSE06's electronic permittivity changed by about that share in our tests. Uncorrected, the mean electronic permittivity is 4.01.", "Of the 2.17 that the ions add to the mean permittivity, 1.95 comes from the vibration at 173 cm⁻¹ (kinetic energy 73% Co and 27% Br) and 0.22 from that at 203 cm⁻¹ (73% Co and 27% Br). The polar vibrations' mean frequency, weighted by what each adds and taken over inverse squares, is 175 cm⁻¹.", "The lowest optical vibration's kinetic energy is 100% Br, and the highest one's 73% Co and 27% Br.", "The structure's symmetry forbids piezoelectricity.", "For comparison, the crystal was relaxed again and calculated wholly in PBEsol, with a U of 3.32 eV on Co, without dispersion forces. Its volume there is 2.2% larger. Its gap on the k-mesh is then 1.90 eV. That gives a mean electronic permittivity of 4.50 and a static one of 6.35, with the lowest vibration at 100 cm⁻¹. That relaxation, and any run in PBEsol with phonons or Berry phases, count in this record's times, but not in its values."]}, "run_times": {"this_property": ["r²SCAN+U+rVV10 finite-difference Γ-point phonons with their ground state (6 atoms, 144 k-points, spin-polarised): 26 s on 16 vCPUs (AMD EPYC).", "r²SCAN+U+rVV10 single point with Berry-phase polarisation, 4 runs (6 atoms, 192 k-points, spin-polarised): 11 to 40 s each on 4 vCPUs (AMD EPYC), summing to 93 s.", "HSE06 single point (6 atoms, 36 k-points, spin-polarised): 37 s on 16 vCPUs (AMD EPYC).", "HSE06 DFPT permittivity and Born charges with their ground state (6 atoms, 36 k-points, spin-polarised): 5.8 min on 16 vCPUs (AMD EPYC).", "PBEsol+U single point, 7 runs (6 atoms, spin-polarised): from 4 s (36 k-points, light settings) to 7 s (300 k-points) on 4 vCPUs (AMD EPYC), summing to 37 s.", "PBEsol+U search for the lowest filling of the orbitals, 3 runs (6 atoms, 36 k-points, spin-polarised, light settings): 3 to 9 s each on 4 vCPUs (AMD EPYC), summing to 15 s.", "PBEsol+U single point with band energies, 4 runs (6 atoms, 300 k-points, spin-polarised): from 8 s (bands at 17 k-points) to 14 s (bands at 62 k-points) on 4 vCPUs (AMD EPYC), summing to 43 s.", "PBEsol+U DFPT permittivity and Born charges with their ground state (6 atoms, 36 k-points, spin-polarised): 32 s on 4 vCPUs (AMD EPYC).", "PBEsol+U DFPT permittivity and Born charges with their ground state (6 atoms, 144 k-points, further k-points of its own for the field's response, spin-polarised): 22 s on 16 vCPUs (AMD EPYC).", "PBEsol+U relaxation, 2 runs (6 atoms, spin-polarised): 14 s (72 k-points, 8 steps) and 19 s (300 k-points, 4 steps) on 4 vCPUs (AMD EPYC).", "PBEsol+U DFPT Γ-point phonons, permittivity and Born charges with their ground state (6 atoms, 144 k-points, 192-point k-mesh for the field's response in a reduced basis, 1,600-point k-mesh for the sum of the electric susceptibility, spin-polarised): 2.0 min on 16 vCPUs (AMD EPYC).", "Together these used 2.7 vCPU-hours."]}}